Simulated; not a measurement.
{"series": "Binding of L, with a charge of −3, to give Al(III) with 1 × L, at a net charge of 0", "what_changes": "the ligand L", "about": "These values are gathered from the members' own records, and the series may have further members that aren't given here. A pair of members is compared in the methods that have both. The methods disagree on it if two put it in opposite orders, each by more than any stated margin, and it's otherwise too close to tell if one is within that margin. Signs are counted likewise. A percentage is null where the mean size is within the margin. Agreement between methods doesn't show that they're right.", "quantities": [{"quantity": "log₁₀ K of binding, with 12 outer waters", "methods_and_checks": ["Single points in def2-TZVPD and SMD water, with any CCSD(T) in a local approximation (DLPNO) and near its basis limit, on B3LYP-D4's structures and vibrations of the lowest forms that a learned potential proposed, at 25 °C. Any CCSD(T) has ωB97M-V's outer waters. All methods share their arrangements, which scatter by about 6 kJ/mol a solute, so small differences between members may be chance. Against 553 binding constants that were measured, or follow from measured constants, ωB97M-V's values with 12 outer waters were 2.5 powers of ten off on average (50% of their mean size), with a mean error of +1.8. The other methods' average misses were: PBE0-D3(BJ) 3.3, r²SCAN-D4 2.9, CCSD(T) 2.5 (on 131). Between like-charged cases that differ only in the ion or the ligand, the 2741 changes were off by 67% of their measured mean size, and 92% of the 1754 of a power of ten or more had the right sign. Within one oxidation state, the 2708 changes were off by 67% of their measured mean size, and 92% of the 1736 of a power of ten or more had the right sign. The check of ωB97M-V, whose marks were 2 powers of ten, 50% and 85%, was missed."], "members": [{"member": "citrate, as C₆H₅O₇³⁻", "note": "[Al(H₂O)₆]³⁺ + C₆H₅O₇³⁻ ⇌ [Al(C₆H₅O₇)(H₂O)₃] + 3 H₂O.", "ωB97M-V": 14.0, "PBE0-D3(BJ)": 17.7, "r²SCAN-D4": 16.4}, {"member": "nitrilotriacetate, as C₆H₆NO₆³⁻", "note": "[Al(H₂O)₆]³⁺ + C₆H₆NO₆³⁻ ⇌ [Al(C₆H₆NO₆)(H₂O)₂] + 4 H₂O.", "ωB97M-V": 22.7, "PBE0-D3(BJ)": 26.2, "r²SCAN-D4": 23.5}], "agreement": {"margin": 0.5, "all methods": {"on_each_member's_sign": {"agree": 2, "disagree": 0}, "on_each_pair's_order": {"agree": 1, "disagree": 0}}, "PBE0-D3(BJ) against ωB97M-V": {"on_each_member's_sign": {"agree": 2, "disagree": 0}, "on_each_pair's_order": {"agree": 1, "disagree": 0}, "mean_difference": 3.6, "mean_absolute_difference_as_percent_of_the_mean_size": 19.6, "mean_absolute_difference_in_changes_between_members_as_percent_of_their_mean_size": 2.3}, "r²SCAN-D4 against ωB97M-V": {"on_each_member's_sign": {"agree": 2, "disagree": 0}, "on_each_pair's_order": {"agree": 1, "disagree": 0}, "mean_difference": 1.6, "mean_absolute_difference_as_percent_of_the_mean_size": 8.7, "mean_absolute_difference_in_changes_between_members_as_percent_of_their_mean_size": 18.4}}}, {"quantity": "log₁₀ K of binding, with no outer waters", "methods_and_checks": ["Single points in def2-TZVPD and SMD water, with any CCSD(T) in a local approximation (DLPNO) and near its basis limit, on B3LYP-D4's structures and vibrations of the lowest forms that a learned potential proposed, at 25 °C. Each species' form was chosen by ωB97M-V, allowing for outer waters, and so needn't be its lowest without them, or in another method. Against 553 binding constants that were measured, or follow from measured constants, ωB97M-V's values with no outer waters were 9.3 powers of ten off on average (185% of their mean size), with a mean error of +9.3. The other methods' average misses were: PBE0-D3(BJ) 10.0, r²SCAN-D4 10.1, LC-ωPBE-D3(BJ) 10.4, CCSD(T) 9.1 (on 188). Between like-charged cases that differ only in the ion or the ligand, the 2741 changes were off by 121% of their measured mean size, and 93% of the 1754 of a power of ten or more had the right sign. Within one oxidation state, the 2708 changes were off by 120% of their measured mean size, and 93% of the 1736 of a power of ten or more had the right sign. The check of ωB97M-V, whose marks were 2 powers of ten, 50% and 85%, was missed."], "members": [{"member": "citrate, as C₆H₅O₇³⁻", "note": "[Al(H₂O)₆]³⁺ + C₆H₅O₇³⁻ ⇌ [Al(C₆H₅O₇)(H₂O)₃] + 3 H₂O.", "ωB97M-V": 35.5, "PBE0-D3(BJ)": 36.7, "r²SCAN-D4": 35.1, "LC-ωPBE-D3(BJ)": 37.2}, {"member": "nitrilotriacetate, as C₆H₆NO₆³⁻", "note": "[Al(H₂O)₆]³⁺ + C₆H₆NO₆³⁻ ⇌ [Al(C₆H₆NO₆)(H₂O)₂] + 4 H₂O.", "ωB97M-V": 46.5, "PBE0-D3(BJ)": 47.4, "r²SCAN-D4": 44.9, "LC-ωPBE-D3(BJ)": 49.3}], "agreement": {"margin": 0.5, "all methods": {"on_each_member's_sign": {"agree": 2, "disagree": 0}, "on_each_pair's_order": {"agree": 1, "disagree": 0}}, "PBE0-D3(BJ) against ωB97M-V": {"on_each_member's_sign": {"agree": 2, "disagree": 0}, "on_each_pair's_order": {"agree": 1, "disagree": 0}, "mean_difference": 1.05, "mean_absolute_difference_as_percent_of_the_mean_size": 2.6, "mean_absolute_difference_in_changes_between_members_as_percent_of_their_mean_size": 2.7}, "r²SCAN-D4 against ωB97M-V": {"on_each_member's_sign": {"agree": 2, "disagree": 0}, "on_each_pair's_order": {"agree": 1, "disagree": 0}, "mean_difference": -1.0, "mean_absolute_difference_as_percent_of_the_mean_size": 2.4, "mean_absolute_difference_in_changes_between_members_as_percent_of_their_mean_size": 10.9}, "LC-ωPBE-D3(BJ) against ωB97M-V": {"on_each_member's_sign": {"agree": 2, "disagree": 0}, "on_each_pair's_order": {"agree": 1, "disagree": 0}, "mean_difference": 2.25, "mean_absolute_difference_as_percent_of_the_mean_size": 5.5, "mean_absolute_difference_in_changes_between_members_as_percent_of_their_mean_size": 10.0}}}, {"quantity": "the product's shortest bond from the centre to that ligand, in Å", "methods_and_checks": ["B3LYP-D4 in C-PCM water, with no outer waters. Each species' form was chosen by ωB97M-V, allowing for outer waters, and so needn't be its lowest without them, or in another method."], "members": [{"member": "citrate, as C₆H₅O₇³⁻", "note": "In [Al(C₆H₅O₇)(H₂O)₃].", "B3LYP-D4": 1.819}, {"member": "nitrilotriacetate, as C₆H₆NO₆³⁻", "note": "In [Al(C₆H₆NO₆)(H₂O)₂].", "B3LYP-D4": 1.857}]}]}